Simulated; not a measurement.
{"material": "amorphous Si₁O₁.₂₂N₀.₅₂ on 4H-SiC", "family": "amorphous insulators on GaN and silicon carbide", "design": {"channel": "4H-SiC", "host": "Si", "guest": "Si", "share": 0.4, "nitrogen": 0.3}, "what": "one periodic stack of amorphous Si₁O₁.₂₂N₀.₅₂ and 4H-SiC(0001), with two interfaces", "formula": "C120H24N24O58Si161", "method": "Quenched from the melt with the learned potential PET-MAD, and partly relaxed in r²SCAN with the channel's inner planes held. The barriers use this stack's line-up, HSE06 edges for the channel, and dielectric-dependent PBE0 edges for the vibrating glass. The channel is two mirrored halves, whose backs are capped with hydrogen and face each other across a gap.", "check_against_measurements": {"summary": "Barriers for holes were compared with 18 photoemission values from three groups, mostly of simple oxides on GaN. A change of insulator within one group's values was 0.63 eV off, against 1.03 eV for predicting no change, but among the metal oxides alone it was hardly better than predicting no change. Barriers for electrons failed the same check (1.6 eV off, no better than no change), and oxynitrides, the interface's own dipole and the other properties are unchecked.", "properties": {"barrier for holes": {"bar": "missed, with an error in a change of 0.63 eV, where 0.5 was allowed and predicting no change gives 1.03", "least_change_taken_as_resolved": "0.65 eV"}}, "failed": {"barrier for electrons": "an error in a change of 1.63 eV, against a bar of 0.50 and 1.60 for predicting no change"}}, "known_limit": "Against 12 measured cases on GaN and SiC, ten of this method's conduction edges were within about 0.8 eV, as often high as low. MgO's was about 3 eV too low, and that of an oxide of Al and Ti 1.5 eV too high. So a change in the barrier for electrons between insulators was no better than predicting none.", "caveats": ["By our own rule, a cell is partly crystallised if its cations' strongest Bragg peak is over half a perfect crystal's. Glassy ones have 0.15 to 0.4 of it, and some lie between.", "The hybrid's gaps of these glasses can miss those of real films by about 2 eV either way. Silica's is 9.9 eV against a measured 8.9 (Afanas'ev and Stesmans, 2000), and MgO's barriers on GaN are 2.3 eV for holes and 0.1 for electrons, against a measured 1.2 and 2.8 (Supardan and colleagues, 2019)."], "against_photoemission": "This very pair wasn't compared. In the check's SiO₂ on 4H-SiC, the insulator's conduction edge over the channel's valence edge is 0.13 eV above one group's measured value, and the barrier for holes is 0.88 eV above one group's measured value. Nitrogen moves the valence edge, and this design may miss by another amount.", "quench_ps": 13.8, "partly_crystallised": false, "strongest_bragg_peak_of_the_cations": 0.264, "barriers_ev": {"electrons": 2.864, "holes": 0.575}, "r2scan_gap_at_one_k_point_ev": 1.763, "largest_force_left_ev_angstrom": 0.037, "structure_from_learned_potential": {"lattice_angstrom": [[9.228, 5.328, 0.0], [-9.228, 5.328, 0.0], [0.0, 0.0, 44.083]], "sites_fractional": [["Si", 0.0008, 0.5052, 0.6246], ["Si", 0.1619, 0.8344, 0.6192], ["Si", 0.0045, 0.0137, 0.6243], ["Si", 0.1789, 0.3412, 0.6208], ["Si", 0.3331, 0.6806, 0.6211], ["Si", 0.3346, 0.1677, 0.6194], ["Si", 0.5061, 0.507, 0.6223], ["Si", 0.6679, 0.8384, 0.6217], ["Si", 0.5005, 0.0033, 0.62], ["Si", 0.6622, 0.3312, 0.621], ["Si", 0.8311, 0.6687, 0.6206], ["Si", 0.832, 0.167, 0.6212], ["C", 0.1629, 0.6674, 0.6066], ["C", 0.3337, 1.0, 0.6066], ["C", 0.1694, 0.1704, 0.6064], ["C", 0.34, 0.5131, 0.6084], ["C", 0.503, 0.8397, 0.607], ["C", 0.5002, 0.3377, 0.6068], ["C", 0.6675, 0.6719, 0.6071], ["C", 0.8356, 0.003, 0.6079], ["C", 0.6667, 0.1681, 0.6069], ["C", 0.8324, 0.4991, 0.6082], ["C", 0.9977, 0.8406, 0.6077], ["C", 0.0038, 0.3377, 0.6103], ["Si", 0.1652, 0.6657, 0.5642], ["Si", 0.3334, 0.9997, 0.5638], ["Si", 0.1665, 0.1665, 0.5641], ["Si", 0.3348, 0.5026, 0.5648], ["Si", 0.5006, 0.8345, 0.5641], ["Si", 0.5002, 0.3347, 0.5642], ["Si", 0.6668, 0.6676, 0.5644], ["Si", 0.8343, 0.0, 0.5648], ["Si", 0.6666, 0.1666, 0.564], ["Si", 0.8335, 0.4996, 0.5649], ["Si", 0.9991, 0.8353, 0.5647], ["Si", 0.0008, 0.3347, 0.5654], ["C", 0.1667, 0.5, 0.5504], ["C", 0.3333, 0.8333, 0.5504], ["C", 0.1667, 1.0, 0.5504], ["C", 0.3333, 0.3333, 0.5504], ["C", 0.5, 0.6667, 0.5504], ["C", 0.5, 0.1667, 0.5504], ["C", 0.6667, 0.5, 0.5504], ["C", 0.8333, 0.8333, 0.5504], ["C", 0.6667, 1.0, 0.5504], ["C", 0.8333, 0.3333, 0.5504], ["C", 0.0, 0.6667, 0.5504], ["C", 0.0, 0.1667, 0.5504], ["Si", 0.1667, 0.5, 0.5074], ["Si", 0.3333, 0.8333, 0.5074], ["Si", 0.1667, 1.0, 0.5074], ["Si", 0.3333, 0.3333, 0.5074], ["Si", 0.5, 0.6667, 0.5074], ["Si", 0.5, 0.1667, 0.5074], ["Si", 0.6667, 0.5, 0.5074], ["Si", 0.8333, 0.8333, 0.5074], ["Si", 0.6667, 1.0, 0.5074], ["Si", 0.8333, 0.3333, 0.5074], ["Si", 0.0, 0.6667, 0.5074], ["Si", 0.0, 0.1667, 0.5074], ["C", 0.1667, 0.6667, 0.4931], ["C", 0.3333, 0.0, 0.4931], ["C", 0.1667, 0.1667, 0.4931], ["C", 0.3333, 0.5, 0.4931], ["C", 0.5, 0.8333, 0.4931], ["C", 0.5, 0.3333, 0.4931], ["C", 0.6667, 0.6667, 0.4931], ["C", 0.8333, 0.0, 0.4931], ["C", 0.6667, 0.1667, 0.4931], ["C", 0.8333, 0.5, 0.4931], ["C", 0.0, 0.8333, 0.4931], ["C", 0.0, 0.3333, 0.4931], ["Si", 0.1667, 0.6667, 0.4503], ["Si", 0.3333, 0.0, 0.4503], ["Si", 0.1667, 0.1667, 0.4503], ["Si", 0.3333, 0.5, 0.4503], ["Si", 0.5, 0.8333, 0.4503], ["Si", 0.5, 0.3333, 0.4503], ["Si", 0.6667, 0.6667, 0.4503], ["Si", 0.8333, 0.0, 0.4503], ["Si", 0.6667, 0.1667, 0.4503], ["Si", 0.8333, 0.5, 0.4503], ["Si", 0.0, 0.8333, 0.4503], ["Si", 0.0, 0.3333, 0.4503], ["C", 1.0, 0.5, 0.4361], ["C", 0.1667, 0.8333, 0.4361], ["C", 0.0, 0.0, 0.4361], ["C", 0.1667, 0.3333, 0.4361], ["C", 0.3333, 0.6667, 0.4361], ["C", 0.3333, 0.1667, 0.4361], ["C", 0.5, 0.5, 0.4361], ["C", 0.6667, 0.8333, 0.4361], ["C", 0.5, 1.0, 0.4361], ["C", 0.6667, 0.3333, 0.4361], ["C", 0.8333, 0.6667, 0.4361], ["C", 0.8333, 0.1667, 0.4361], ["Si", 1.0, 0.5, 0.3932], ["Si", 0.1667, 0.8333, 0.3932], ["Si", 0.0, 0.0, 0.3932], ["Si", 0.1667, 0.3333, 0.3932], ["Si", 0.3333, 0.6667, 0.3932], ["Si", 0.3333, 0.1667, 0.3932], ["Si", 0.5, 0.5, 0.3932], ["Si", 0.6667, 0.8333, 0.3932], ["Si", 0.5, 1.0, 0.3932], ["Si", 0.6667, 0.3333, 0.3932], ["Si", 0.8333, 0.6667, 0.3932], ["Si", 0.8333, 0.1667, 0.3932], ["C", 0.1667, 0.6667, 0.3789], ["C", 0.3333, 0.0, 0.3789], ["C", 0.1667, 0.1667, 0.3789], ["C", 0.3333, 0.5, 0.3789], ["C", 0.5, 0.8333, 0.3789], ["C", 0.5, 0.3333, 0.3789], ["C", 0.6667, 0.6667, 0.3789], ["C", 0.8333, 0.0, 0.3789], ["C", 0.6667, 0.1667, 0.3789], ["C", 0.8333, 0.5, 0.3789], ["C", 0.0, 0.8333, 0.3789], ["C", 0.0, 0.3333, 0.3789], ["H", 0.1667, 0.6667, 0.3546], ["H", 0.3333, 0.0, 0.3546], ["H", 0.1667, 0.1667, 0.3546], ["H", 0.3333, 0.5, 0.3546], ["H", 0.5, 0.8333, 0.3546], ["H", 0.5, 0.3333, 0.3546], ["H", 0.6667, 0.6667, 0.3546], ["H", 0.8333, 0.0, 0.3546], ["H", 0.6667, 0.1667, 0.3546], ["H", 0.8333, 0.5, 0.3546], ["H", 0.0, 0.8333, 0.3546], ["H", 0.0, 0.3333, 0.3546], ["Si", 0.9941, 0.4965, 0.0008], ["Si", 0.1701, 0.838, 0.9997], ["Si", 0.0051, 0.0075, 0.9985], ["Si", 0.1593, 0.3322, 0.0022], ["Si", 0.3258, 0.664, 0.9982], ["Si", 0.3376, 0.1695, 0.001], ["Si", 0.4954, 0.4943, 0.9997], ["Si", 0.6639, 0.823, 0.9975], ["Si", 0.4978, 0.0023, 0.9981], ["Si", 0.667, 0.334, 0.0008], ["Si", 0.8318, 0.6658, 0.0026], ["Si", 0.8293, 0.1671, 0.0016], ["C", 0.1623, 0.6658, 0.0134], ["C", 0.3341, 0.0015, 0.0149], ["C", 0.1691, 0.1693, 0.0148], ["C", 0.3305, 0.5006, 0.0131], ["C", 0.4981, 0.8321, 0.0108], ["C", 0.5013, 0.3342, 0.0149], ["C", 0.6616, 0.6622, 0.0153], ["C", 0.8309, 0.997, 0.0119], ["C", 0.6618, 0.1646, 0.0147], ["C", 0.8322, 0.4994, 0.0156], ["C", 0.0016, 0.8375, 0.013], ["C", 0.9951, 0.3329, 0.0162], ["Si", 0.1659, 0.6665, 0.0569], ["Si", 0.3337, 0.0004, 0.0573], ["Si", 0.167, 0.1667, 0.0574], ["Si", 0.3333, 0.5008, 0.0568], ["Si", 0.4998, 0.8332, 0.0559], ["Si", 0.5006, 0.3337, 0.0575], ["Si", 0.6651, 0.6657, 0.0575], ["Si", 0.8327, 0.9988, 0.0563], ["Si", 0.6651, 0.1659, 0.0573], ["Si", 0.8331, 0.4995, 0.0578], ["Si", 0.0009, 0.8349, 0.0567], ["Si", 0.999, 0.3335, 0.0581], ["C", 0.1667, 0.5, 0.0713], ["C", 0.3333, 0.8333, 0.0713], ["C", 0.1667, 1.0, 0.0713], ["C", 0.3333, 0.3333, 0.0713], ["C", 0.5, 0.6667, 0.0713], ["C", 0.5, 0.1667, 0.0713], ["C", 0.6667, 0.5, 0.0713], ["C", 0.8333, 0.8333, 0.0713], ["C", 0.6667, 1.0, 0.0713], ["C", 0.8333, 0.3333, 0.0713], ["C", 0.0, 0.6667, 0.0713], ["C", 0.0, 0.1667, 0.0713], ["Si", 0.1667, 0.5, 0.1142], ["Si", 0.3333, 0.8333, 0.1142], ["Si", 0.1667, 1.0, 0.1142], ["Si", 0.3333, 0.3333, 0.1142], ["Si", 0.5, 0.6667, 0.1142], ["Si", 0.5, 0.1667, 0.1142], ["Si", 0.6667, 0.5, 0.1142], ["Si", 0.8333, 0.8333, 0.1142], ["Si", 0.6667, 1.0, 0.1142], ["Si", 0.8333, 0.3333, 0.1142], ["Si", 0.0, 0.6667, 0.1142], ["Si", 0.0, 0.1667, 0.1142], ["C", 0.1667, 0.6667, 0.1285], ["C", 0.3333, 0.0, 0.1285], ["C", 0.1667, 0.1667, 0.1285], ["C", 0.3333, 0.5, 0.1285], ["C", 0.5, 0.8333, 0.1285], ["C", 0.5, 0.3333, 0.1285], ["C", 0.6667, 0.6667, 0.1285], ["C", 0.8333, 0.0, 0.1285], ["C", 0.6667, 0.1667, 0.1285], ["C", 0.8333, 0.5, 0.1285], ["C", 0.0, 0.8333, 0.1285], ["C", 0.0, 0.3333, 0.1285], ["Si", 0.1667, 0.6667, 0.1714], ["Si", 0.3333, 0.0, 0.1714], ["Si", 0.1667, 0.1667, 0.1714], ["Si", 0.3333, 0.5, 0.1714], ["Si", 0.5, 0.8333, 0.1714], ["Si", 0.5, 0.3333, 0.1714], ["Si", 0.6667, 0.6667, 0.1714], ["Si", 0.8333, 0.0, 0.1714], ["Si", 0.6667, 0.1667, 0.1714], ["Si", 0.8333, 0.5, 0.1714], ["Si", 0.0, 0.8333, 0.1714], ["Si", 0.0, 0.3333, 0.1714], ["C", 1.0, 0.5, 0.1855], ["C", 0.1667, 0.8333, 0.1855], ["C", 0.0, 0.0, 0.1855], ["C", 0.1667, 0.3333, 0.1855], ["C", 0.3333, 0.6667, 0.1855], ["C", 0.3333, 0.1667, 0.1855], ["C", 0.5, 0.5, 0.1855], ["C", 0.6667, 0.8333, 0.1855], ["C", 0.5, 1.0, 0.1855], ["C", 0.6667, 0.3333, 0.1855], ["C", 0.8333, 0.6667, 0.1855], ["C", 0.8333, 0.1667, 0.1855], ["Si", 1.0, 0.5, 0.2285], ["Si", 0.1667, 0.8333, 0.2285], ["Si", 0.0, 0.0, 0.2285], ["Si", 0.1667, 0.3333, 0.2285], ["Si", 0.3333, 0.6667, 0.2285], ["Si", 0.3333, 0.1667, 0.2285], ["Si", 0.5, 0.5, 0.2285], ["Si", 0.6667, 0.8333, 0.2285], ["Si", 0.5, 1.0, 0.2285], ["Si", 0.6667, 0.3333, 0.2285], ["Si", 0.8333, 0.6667, 0.2285], ["Si", 0.8333, 0.1667, 0.2285], ["C", 0.1667, 0.6667, 0.2428], ["C", 0.3333, 0.0, 0.2428], ["C", 0.1667, 0.1667, 0.2428], ["C", 0.3333, 0.5, 0.2428], ["C", 0.5, 0.8333, 0.2428], ["C", 0.5, 0.3333, 0.2428], ["C", 0.6667, 0.6667, 0.2428], ["C", 0.8333, 0.0, 0.2428], ["C", 0.6667, 0.1667, 0.2428], ["C", 0.8333, 0.5, 0.2428], ["C", 0.0, 0.8333, 0.2428], ["C", 0.0, 0.3333, 0.2428], ["H", 0.1667, 0.6667, 0.267], ["H", 0.3333, 0.0, 0.267], ["H", 0.1667, 0.1667, 0.267], ["H", 0.3333, 0.5, 0.267], ["H", 0.5, 0.8333, 0.267], ["H", 0.5, 0.3333, 0.267], ["H", 0.6667, 0.6667, 0.267], ["H", 0.8333, 0.0, 0.267], ["H", 0.6667, 0.1667, 0.267], ["H", 0.8333, 0.5, 0.267], ["H", 0.0, 0.8333, 0.267], ["H", 0.0, 0.3333, 0.267], ["N", 0.8314, 0.6583, 0.6593], ["O", 0.2006, 0.5562, 0.7054], ["O", 0.2411, 0.2655, 0.9241], ["N", 0.2011, 0.9969, 0.7485], ["O", 0.8278, 0.1906, 0.9651], ["O", 0.8053, 0.3679, 0.8433], ["Si", 0.8166, 0.0211, 0.7505], ["O", 0.5426, 0.6037, 0.8714], ["O", 0.5221, 0.1447, 0.8604], ["O", 0.0286, 0.041, 0.9617], ["Si", 0.4831, 0.7042, 0.8571], ["N", 0.8694, 0.6967, 0.8605], ["Si", 0.1486, 0.6312, 0.7697], ["O", 0.1797, 0.1319, 0.805], ["O", 0.4749, 0.0203, 0.7612], ["Si", 0.3703, 0.0283, 0.7352], ["Si", 0.397, 0.8511, 0.6832], ["O", 0.4864, 0.0092, 0.6608], ["Si", 0.0877, 0.1916, 0.942], ["Si", 0.5251, 0.9825, 0.8462], ["Si", 0.1945, 0.7585, 0.833], ["O", 0.9064, 0.7209, 0.7559], ["O", 0.5848, 0.3284, 0.8073], ["O", 0.5378, 0.5182, 0.6591], ["Si", 0.164, 0.4811, 0.8574], ["N", 0.0043, 0.5296, 0.6645], ["O", 0.2729, 0.2495, 0.707], ["N", 0.7903, 0.1689, 0.7603], ["O", 0.6832, 0.7065, 0.7045], ["Si", 0.3359, 0.3525, 0.7369], ["O", 0.015, 0.8466, 0.9086], ["O", 0.9739, 0.4789, 0.9627], ["N", 0.3334, 0.1584, 0.6585], ["N", 0.147, 0.8647, 0.8539], ["O", 0.1316, 0.3236, 0.966], ["N", 0.662, 0.6326, 0.791], ["Si", 0.5914, 0.4995, 0.8874], ["O", 0.3139, 0.2128, 0.8565], ["Si", 0.669, 0.6344, 0.949], ["Si", 0.1631, 0.859, 0.8935], ["N", 0.5854, 0.8888, 0.866], ["O", 0.0063, 0.7816, 0.7037], ["N", 0.7148, 0.612, 0.9137], ["Si", 0.8688, 0.3513, 0.7534], ["O", 0.6593, 0.8446, 0.6586], ["Si", 0.2093, 0.2019, 0.6736], ["O", 0.4815, 0.6994, 0.8194], ["N", 0.3152, 0.0278, 0.9061], ["N", 0.6544, 0.9011, 0.7722], ["Si", 0.259, 0.2719, 0.8275], ["Si", 0.8503, 0.7603, 0.8953], ["O", 0.8181, 0.3006, 0.9134], ["Si", 0.3478, 0.6313, 0.7257], ["Si", 0.789, 0.956, 0.8618], ["Si", 0.6259, 0.0475, 0.7782], ["O", 0.8547, 0.5666, 0.8085], ["O", 0.9718, 0.9932, 0.856], ["Si", 0.8269, 0.3291, 0.9493], ["N", 0.9598, 0.0122, 0.7583], ["Si", 0.0606, 0.818, 0.7386], ["O", 0.4031, 0.5173, 0.7257], ["N", 0.7863, 0.9994, 0.7096], ["Si", 0.8463, 0.6932, 0.7897], ["Si", 0.997, 0.6934, 0.6736], ["O", 0.7518, 0.8781, 0.8271], ["Si", 0.3424, 0.0199, 0.9455], ["Si", 0.4013, 0.1788, 0.8823], ["Si", 0.1285, 0.1002, 0.7687], ["Si", 0.9916, 0.8642, 0.8427], ["Si", 0.9146, 0.2445, 0.894], ["N", 0.4888, 0.3331, 0.9048], ["O", 0.6467, 0.4472, 0.8584], ["O", 0.3669, 0.8603, 0.8362], ["O", 0.321, 0.9124, 0.7059], ["O", 0.2259, 0.3464, 0.6563], ["O", 0.1297, 0.713, 0.7411], ["N", 0.484, 0.3643, 0.7552], ["N", 0.4796, 0.7887, 0.7073], ["O", 0.8122, 0.1465, 0.6577], ["O", 0.3352, 0.7285, 0.6568], ["Si", 0.9071, 0.1148, 0.6828], ["O", 0.7821, 0.8652, 0.8929], ["O", 0.4837, 0.0113, 0.9604], ["O", 0.2948, 0.654, 0.9606], ["O", 0.1699, 0.353, 0.8378], ["O", 0.8153, 0.6561, 0.9662], ["O", 0.9149, 0.4119, 0.719], ["O", 0.1105, 0.5853, 0.8414], ["O", 0.3969, 0.4065, 0.8106], ["O", 0.6289, 0.292, 0.6576], ["O", 0.1403, 0.8198, 0.6558], ["O", 0.3018, 0.6394, 0.7606], ["Si", 0.679, 0.585, 0.6821], ["O", 0.0207, 0.2796, 0.6941], ["Si", 0.2103, 0.7188, 0.9413], ["O", 0.2006, 0.2753, 0.7592], ["Si", 0.6538, 0.8361, 0.6963], ["N", 0.3595, 0.1738, 0.9621], ["O", 0.1671, 0.7411, 0.7968], ["O", 0.6585, 0.7787, 0.961], ["O", 0.8303, 0.128, 0.8676], ["N", 0.0268, 0.0686, 0.6637], ["Si", 0.643, 0.2528, 0.8307], ["Si", 0.4028, 0.3218, 0.9387], ["Si", 0.0379, 0.442, 0.6945], ["O", 0.9647, 0.8397, 0.8067], ["O", 0.6892, 0.3369, 0.9635], ["O", 0.7284, 0.3737, 0.7562], ["O", 0.0523, 0.3951, 0.8841], ["N", 0.5038, 0.483, 0.9597], ["N", 0.2013, 0.8539, 0.9608], ["Si", 0.6029, 0.3483, 0.7323], ["O", 0.9667, 0.1647, 0.9178], ["N", 0.1909, 0.7248, 0.9055], ["Si", 0.5382, 0.4402, 0.7914], ["O", 0.6704, 0.4636, 0.7048], ["Si", 0.8125, 0.5307, 0.8442], ["Si", 0.4848, 0.1701, 0.6753], ["Si", 0.6348, 0.7789, 0.801], ["N", 0.6196, 0.0931, 0.8158], ["N", 0.4974, 0.1817, 0.7138], ["O", 0.3196, 0.6049, 0.8692], ["O", 0.0128, 0.4646, 0.7732]]}, "structure_after_r2scan": {"lattice_angstrom": [[9.228, 5.328, 0.0], [-9.228, 5.328, 0.0], [0.0, 0.0, 44.083]], "sites_fractional": [["Si", 0.0009, 0.5024, 0.6246], ["Si", 0.1619, 0.8318, 0.6195], ["Si", 0.0043, 0.011, 0.6241], ["Si", 0.1789, 0.3384, 0.6212], ["Si", 0.333, 0.6779, 0.6211], ["Si", 0.3347, 0.1657, 0.6196], ["Si", 0.5063, 0.5046, 0.6225], ["Si", 0.668, 0.8359, 0.6218], ["Si", 0.5006, 0.0008, 0.6202], ["Si", 0.662, 0.3288, 0.6212], ["Si", 0.8313, 0.6664, 0.621], ["Si", 0.8319, 0.1646, 0.6215], ["C", 0.1633, 0.6655, 0.6065], ["C", 0.3337, 0.9979, 0.6067], ["C", 0.1697, 0.1683, 0.6063], ["C", 0.3398, 0.5106, 0.6086], ["C", 0.5032, 0.8375, 0.6071], ["C", 0.5001, 0.3357, 0.6068], ["C", 0.6678, 0.67, 0.6072], ["C", 0.8351, 0.0009, 0.6077], ["C", 0.6671, 0.1663, 0.6069], ["C", 0.8324, 0.4973, 0.6082], ["C", 0.9979, 0.8384, 0.6077], ["C", 0.0039, 0.3351, 0.6102], ["Si", 0.1653, 0.6654, 0.5643], ["Si", 0.3333, 0.9992, 0.564], ["Si", 0.1666, 0.1662, 0.5642], ["Si", 0.3349, 0.5024, 0.565], ["Si", 0.5007, 0.8342, 0.5643], ["Si", 0.5001, 0.3344, 0.5644], ["Si", 0.6669, 0.6673, 0.5646], ["Si", 0.8342, 0.9995, 0.5649], ["Si", 0.6666, 0.1662, 0.5642], ["Si", 0.8333, 0.499, 0.565], ["Si", 0.999, 0.8349, 0.5648], ["Si", 0.0009, 0.3342, 0.5656], ["C", 0.1667, 0.5, 0.5504], ["C", 0.3333, 0.8333, 0.5504], ["C", 0.1667, 1.0, 0.5504], ["C", 0.3333, 0.3333, 0.5504], ["C", 0.5, 0.6667, 0.5504], ["C", 0.5, 0.1667, 0.5504], ["C", 0.6667, 0.5, 0.5504], ["C", 0.8333, 0.8333, 0.5504], ["C", 0.6667, 1.0, 0.5504], ["C", 0.8333, 0.3333, 0.5504], ["C", 0.0, 0.6667, 0.5504], ["C", 0.0, 0.1667, 0.5504], ["Si", 0.1667, 0.5, 0.5074], ["Si", 0.3333, 0.8333, 0.5074], ["Si", 0.1667, 1.0, 0.5074], ["Si", 0.3333, 0.3333, 0.5074], ["Si", 0.5, 0.6667, 0.5074], ["Si", 0.5, 0.1667, 0.5074], ["Si", 0.6667, 0.5, 0.5074], ["Si", 0.8333, 0.8333, 0.5074], ["Si", 0.6667, 1.0, 0.5074], ["Si", 0.8333, 0.3333, 0.5074], ["Si", 0.0, 0.6667, 0.5074], ["Si", 0.0, 0.1667, 0.5074], ["C", 0.1667, 0.6667, 0.4931], ["C", 0.3333, 0.0, 0.4931], ["C", 0.1667, 0.1667, 0.4931], ["C", 0.3333, 0.5, 0.4931], ["C", 0.5, 0.8333, 0.4931], ["C", 0.5, 0.3333, 0.4931], ["C", 0.6667, 0.6667, 0.4931], ["C", 0.8333, 0.0, 0.4931], ["C", 0.6667, 0.1667, 0.4931], ["C", 0.8333, 0.5, 0.4931], ["C", 0.0, 0.8333, 0.4931], ["C", 0.0, 0.3333, 0.4931], ["Si", 0.1667, 0.6667, 0.4503], ["Si", 0.3333, 0.0, 0.4503], ["Si", 0.1667, 0.1667, 0.4503], ["Si", 0.3333, 0.5, 0.4503], ["Si", 0.5, 0.8333, 0.4503], ["Si", 0.5, 0.3333, 0.4503], ["Si", 0.6667, 0.6667, 0.4503], ["Si", 0.8333, 0.0, 0.4503], ["Si", 0.6667, 0.1667, 0.4503], ["Si", 0.8333, 0.5, 0.4503], ["Si", 0.0, 0.8333, 0.4503], ["Si", 0.0, 0.3333, 0.4503], ["C", 1.0, 0.5, 0.4361], ["C", 0.1667, 0.8333, 0.4361], ["C", 0.0, 0.0, 0.4361], ["C", 0.1667, 0.3333, 0.4361], ["C", 0.3333, 0.6667, 0.4361], ["C", 0.3333, 0.1667, 0.4361], ["C", 0.5, 0.5, 0.4361], ["C", 0.6667, 0.8333, 0.4361], ["C", 0.5, 1.0, 0.4361], ["C", 0.6667, 0.3333, 0.4361], ["C", 0.8333, 0.6667, 0.4361], ["C", 0.8333, 0.1667, 0.4361], ["Si", 1.0, 0.5, 0.3932], ["Si", 0.1667, 0.8333, 0.3932], ["Si", 0.0, 0.0, 0.3932], ["Si", 0.1667, 0.3333, 0.3932], ["Si", 0.3333, 0.6667, 0.3932], ["Si", 0.3333, 0.1667, 0.3932], ["Si", 0.5, 0.5, 0.3932], ["Si", 0.6667, 0.8333, 0.3932], ["Si", 0.5, 1.0, 0.3932], ["Si", 0.6667, 0.3333, 0.3932], ["Si", 0.8333, 0.6667, 0.3932], ["Si", 0.8333, 0.1667, 0.3932], ["C", 0.1667, 0.6667, 0.3789], ["C", 0.3333, 0.0, 0.3789], ["C", 0.1667, 0.1667, 0.3789], ["C", 0.3333, 0.5, 0.3789], ["C", 0.5, 0.8333, 0.3789], ["C", 0.5, 0.3333, 0.3789], ["C", 0.6667, 0.6667, 0.3789], ["C", 0.8333, 0.0, 0.3789], ["C", 0.6667, 0.1667, 0.3789], ["C", 0.8333, 0.5, 0.3789], ["C", 0.0, 0.8333, 0.3789], ["C", 0.0, 0.3333, 0.3789], ["H", 0.1667, 0.6667, 0.3546], ["H", 0.3333, 0.0, 0.3546], ["H", 0.1667, 0.1667, 0.3546], ["H", 0.3333, 0.5, 0.3546], ["H", 0.5, 0.8333, 0.3546], ["H", 0.5, 0.3333, 0.3546], ["H", 0.6667, 0.6667, 0.3546], ["H", 0.8333, 0.0, 0.3546], ["H", 0.6667, 0.1667, 0.3546], ["H", 0.8333, 0.5, 0.3546], ["H", 0.0, 0.8333, 0.3546], ["H", 0.0, 0.3333, 0.3546], ["Si", 0.9943, 0.4945, 0.0008], ["Si", 0.1702, 0.8352, 0.9997], ["Si", 0.0049, 0.005, 0.9986], ["Si", 0.1593, 0.3298, 0.0021], ["Si", 0.3263, 0.6617, 0.9986], ["Si", 0.3373, 0.1668, 0.0011], ["Si", 0.4954, 0.4919, 0.9996], ["Si", 0.6636, 0.8209, 0.9975], ["Si", 0.4984, 0.0003, 0.9984], ["Si", 0.6678, 0.3322, 0.0007], ["Si", 0.8317, 0.6641, 0.0023], ["Si", 0.8297, 0.1651, 0.0015], ["C", 0.1625, 0.6636, 0.0137], ["C", 0.3339, 0.9993, 0.015], ["C", 0.169, 0.1672, 0.0149], ["C", 0.3306, 0.4982, 0.0132], ["C", 0.4985, 0.8303, 0.011], ["C", 0.5014, 0.3322, 0.0148], ["C", 0.6619, 0.6604, 0.0153], ["C", 0.8308, 0.9951, 0.0119], ["C", 0.6625, 0.163, 0.0148], ["C", 0.8325, 0.4984, 0.0155], ["C", 0.0016, 0.8353, 0.0129], ["C", 0.9958, 0.3312, 0.0162], ["Si", 0.1655, 0.6659, 0.0568], ["Si", 0.3336, 0.0001, 0.0572], ["Si", 0.1671, 0.1664, 0.0573], ["Si", 0.3333, 0.5002, 0.0567], ["Si", 0.5, 0.8329, 0.0558], ["Si", 0.5007, 0.3334, 0.0573], ["Si", 0.665, 0.6652, 0.0573], ["Si", 0.8326, 0.9984, 0.0562], ["Si", 0.6651, 0.1656, 0.0572], ["Si", 0.8331, 0.4993, 0.0576], ["Si", 0.0009, 0.8344, 0.0566], ["Si", 0.999, 0.3332, 0.0579], ["C", 0.1667, 0.5, 0.0713], ["C", 0.3333, 0.8333, 0.0713], ["C", 0.1667, 1.0, 0.0713], ["C", 0.3333, 0.3333, 0.0713], ["C", 0.5, 0.6667, 0.0713], ["C", 0.5, 0.1667, 0.0713], ["C", 0.6667, 0.5, 0.0713], ["C", 0.8333, 0.8333, 0.0713], ["C", 0.6667, 1.0, 0.0713], ["C", 0.8333, 0.3333, 0.0713], ["C", 0.0, 0.6667, 0.0713], ["C", 0.0, 0.1667, 0.0713], ["Si", 0.1667, 0.5, 0.1142], ["Si", 0.3333, 0.8333, 0.1142], ["Si", 0.1667, 1.0, 0.1142], ["Si", 0.3333, 0.3333, 0.1142], ["Si", 0.5, 0.6667, 0.1142], ["Si", 0.5, 0.1667, 0.1142], ["Si", 0.6667, 0.5, 0.1142], ["Si", 0.8333, 0.8333, 0.1142], ["Si", 0.6667, 1.0, 0.1142], ["Si", 0.8333, 0.3333, 0.1142], ["Si", 0.0, 0.6667, 0.1142], ["Si", 0.0, 0.1667, 0.1142], ["C", 0.1667, 0.6667, 0.1285], ["C", 0.3333, 0.0, 0.1285], ["C", 0.1667, 0.1667, 0.1285], ["C", 0.3333, 0.5, 0.1285], ["C", 0.5, 0.8333, 0.1285], ["C", 0.5, 0.3333, 0.1285], ["C", 0.6667, 0.6667, 0.1285], ["C", 0.8333, 0.0, 0.1285], ["C", 0.6667, 0.1667, 0.1285], ["C", 0.8333, 0.5, 0.1285], ["C", 0.0, 0.8333, 0.1285], ["C", 0.0, 0.3333, 0.1285], ["Si", 0.1667, 0.6667, 0.1714], ["Si", 0.3333, 0.0, 0.1714], ["Si", 0.1667, 0.1667, 0.1714], ["Si", 0.3333, 0.5, 0.1714], ["Si", 0.5, 0.8333, 0.1714], ["Si", 0.5, 0.3333, 0.1714], ["Si", 0.6667, 0.6667, 0.1714], ["Si", 0.8333, 0.0, 0.1714], ["Si", 0.6667, 0.1667, 0.1714], ["Si", 0.8333, 0.5, 0.1714], ["Si", 0.0, 0.8333, 0.1714], ["Si", 0.0, 0.3333, 0.1714], ["C", 1.0, 0.5, 0.1855], ["C", 0.1667, 0.8333, 0.1855], ["C", 0.0, 0.0, 0.1855], ["C", 0.1667, 0.3333, 0.1855], ["C", 0.3333, 0.6667, 0.1855], ["C", 0.3333, 0.1667, 0.1855], ["C", 0.5, 0.5, 0.1855], ["C", 0.6667, 0.8333, 0.1855], ["C", 0.5, 1.0, 0.1855], ["C", 0.6667, 0.3333, 0.1855], ["C", 0.8333, 0.6667, 0.1855], ["C", 0.8333, 0.1667, 0.1855], ["Si", 1.0, 0.5, 0.2285], ["Si", 0.1667, 0.8333, 0.2285], ["Si", 0.0, 0.0, 0.2285], ["Si", 0.1667, 0.3333, 0.2285], ["Si", 0.3333, 0.6667, 0.2285], ["Si", 0.3333, 0.1667, 0.2285], ["Si", 0.5, 0.5, 0.2285], ["Si", 0.6667, 0.8333, 0.2285], ["Si", 0.5, 1.0, 0.2285], ["Si", 0.6667, 0.3333, 0.2285], ["Si", 0.8333, 0.6667, 0.2285], ["Si", 0.8333, 0.1667, 0.2285], ["C", 0.1667, 0.6667, 0.2428], ["C", 0.3333, 0.0, 0.2428], ["C", 0.1667, 0.1667, 0.2428], ["C", 0.3333, 0.5, 0.2428], ["C", 0.5, 0.8333, 0.2428], ["C", 0.5, 0.3333, 0.2428], ["C", 0.6667, 0.6667, 0.2428], ["C", 0.8333, 0.0, 0.2428], ["C", 0.6667, 0.1667, 0.2428], ["C", 0.8333, 0.5, 0.2428], ["C", 0.0, 0.8333, 0.2428], ["C", 0.0, 0.3333, 0.2428], ["H", 0.1667, 0.6667, 0.267], ["H", 0.3333, 0.0, 0.267], ["H", 0.1667, 0.1667, 0.267], ["H", 0.3333, 0.5, 0.267], ["H", 0.5, 0.8333, 0.267], ["H", 0.5, 0.3333, 0.267], ["H", 0.6667, 0.6667, 0.267], ["H", 0.8333, 0.0, 0.267], ["H", 0.6667, 0.1667, 0.267], ["H", 0.8333, 0.5, 0.267], ["H", 0.0, 0.8333, 0.267], ["H", 0.0, 0.3333, 0.267], ["N", 0.832, 0.6547, 0.6598], ["O", 0.2013, 0.5521, 0.7049], ["O", 0.2418, 0.2602, 0.9239], ["N", 0.2038, 0.9899, 0.7491], ["O", 0.8277, 0.1874, 0.9651], ["O", 0.8094, 0.3578, 0.8431], ["Si", 0.8196, 0.0141, 0.7507], ["O", 0.5492, 0.595, 0.8696], ["O", 0.5266, 0.1368, 0.861], ["O", 0.0301, 0.0364, 0.9618], ["Si", 0.4866, 0.6956, 0.8568], ["N", 0.8719, 0.6869, 0.8605], ["Si", 0.1516, 0.6235, 0.7698], ["O", 0.181, 0.1234, 0.8052], ["O", 0.4782, 0.013, 0.7611], ["Si", 0.3725, 0.0218, 0.7355], ["Si", 0.3978, 0.8454, 0.6834], ["O", 0.487, 0.005, 0.6609], ["Si", 0.089, 0.1864, 0.9419], ["Si", 0.5288, 0.9731, 0.8464], ["Si", 0.1985, 0.7503, 0.8333], ["O", 0.909, 0.711, 0.7563], ["O", 0.5883, 0.32, 0.8075], ["O", 0.5391, 0.515, 0.6593], ["Si", 0.1685, 0.4724, 0.8579], ["N", 0.0045, 0.5247, 0.6645], ["O", 0.2681, 0.2384, 0.7076], ["N", 0.7933, 0.1618, 0.7605], ["O", 0.683, 0.7009, 0.7049], ["Si", 0.3353, 0.3436, 0.7373], ["O", 0.0178, 0.8352, 0.9087], ["O", 0.9741, 0.4752, 0.9628], ["N", 0.3331, 0.1541, 0.6588], ["N", 0.1507, 0.8566, 0.8541], ["O", 0.1323, 0.3177, 0.966], ["N", 0.665, 0.6234, 0.7915], ["Si", 0.5941, 0.4918, 0.8873], ["O", 0.3176, 0.2025, 0.8563], ["Si", 0.6681, 0.6313, 0.9487], ["Si", 0.1677, 0.8519, 0.8935], ["N", 0.5895, 0.8797, 0.8661], ["O", 0.0083, 0.7738, 0.7044], ["N", 0.715, 0.6047, 0.9138], ["Si", 0.8702, 0.3442, 0.7536], ["O", 0.6602, 0.8403, 0.6587], ["Si", 0.2081, 0.196, 0.6739], ["O", 0.4833, 0.6911, 0.8192], ["N", 0.3181, 0.0218, 0.9064], ["N", 0.658, 0.8938, 0.7722], ["Si", 0.2616, 0.2626, 0.8278], ["Si", 0.8531, 0.7511, 0.8953], ["O", 0.8208, 0.2962, 0.9133], ["Si", 0.3482, 0.6226, 0.7253], ["Si", 0.7922, 0.9471, 0.8619], ["Si", 0.6286, 0.0393, 0.7783], ["O", 0.8589, 0.5576, 0.8088], ["O", 0.9742, 0.9838, 0.856], ["Si", 0.8283, 0.326, 0.9491], ["N", 0.9625, 0.0037, 0.7579], ["Si", 0.0631, 0.8115, 0.7394], ["O", 0.4006, 0.5063, 0.7248], ["N", 0.7875, 0.994, 0.7096], ["Si", 0.849, 0.6839, 0.7902], ["Si", 0.9971, 0.6882, 0.674], ["O", 0.7541, 0.8696, 0.827], ["Si", 0.3444, 0.016, 0.9457], ["Si", 0.4052, 0.1711, 0.8824], ["Si", 0.1301, 0.0926, 0.769], ["Si", 0.9951, 0.8552, 0.8429], ["Si", 0.916, 0.2376, 0.894], ["N", 0.4906, 0.3259, 0.905], ["O", 0.6523, 0.4358, 0.8594], ["O", 0.3703, 0.8499, 0.8372], ["O", 0.3226, 0.9064, 0.706], ["O", 0.2283, 0.342, 0.6565], ["O", 0.1344, 0.708, 0.7416], ["N", 0.4841, 0.356, 0.7554], ["N", 0.4796, 0.7808, 0.7069], ["O", 0.8118, 0.1427, 0.6579], ["O", 0.3336, 0.7254, 0.6567], ["Si", 0.9068, 0.1101, 0.6829], ["O", 0.7867, 0.8575, 0.8931], ["O", 0.486, 0.0099, 0.9608], ["O", 0.2964, 0.6495, 0.9612], ["O", 0.1724, 0.3424, 0.8387], ["O", 0.8148, 0.6551, 0.966], ["O", 0.9158, 0.4064, 0.7191], ["O", 0.1163, 0.577, 0.8417], ["O", 0.3995, 0.3969, 0.8111], ["O", 0.6273, 0.2877, 0.6575], ["O", 0.1381, 0.8151, 0.6559], ["O", 0.3028, 0.6282, 0.7604], ["Si", 0.6796, 0.5801, 0.6824], ["O", 0.0217, 0.275, 0.6941], ["Si", 0.2151, 0.7153, 0.9413], ["O", 0.2009, 0.2686, 0.7598], ["Si", 0.6548, 0.8309, 0.6963], ["N", 0.3597, 0.1696, 0.9622], ["O", 0.1726, 0.7331, 0.7971], ["O", 0.6565, 0.7744, 0.9611], ["O", 0.8326, 0.1196, 0.8678], ["N", 0.0262, 0.0654, 0.6633], ["Si", 0.6458, 0.2436, 0.8308], ["Si", 0.4034, 0.3167, 0.9385], ["Si", 0.038, 0.4373, 0.6945], ["O", 0.968, 0.8311, 0.8069], ["O", 0.6908, 0.3341, 0.9634], ["O", 0.7295, 0.3663, 0.7561], ["O", 0.0556, 0.3877, 0.8846], ["N", 0.5037, 0.4789, 0.9595], ["N", 0.2049, 0.8492, 0.961], ["Si", 0.6042, 0.3422, 0.7324], ["O", 0.9663, 0.1577, 0.9182], ["N", 0.199, 0.7202, 0.9055], ["Si", 0.5405, 0.4315, 0.7917], ["O", 0.6709, 0.4577, 0.7048], ["Si", 0.816, 0.5206, 0.8443], ["Si", 0.4845, 0.1659, 0.6755], ["Si", 0.6376, 0.7704, 0.801], ["N", 0.6203, 0.0835, 0.8159], ["N", 0.499, 0.1755, 0.7138], ["O", 0.3247, 0.5941, 0.8699], ["O", 0.0149, 0.4573, 0.773]]}, "definitions": "The barrier for holes is the channel's valence edge less the insulator's, and that for electrons is the insulator's conduction edge less the channel's. By our own rule, the glass's valence edge passes over one filled level for every 20 anions, which in oxides usually puts it 0.2 to 0.7 eV under the highest, and with nitrogen can put it further. Its conduction edge passes over up to as many empty levels that are spread over fewer than ten atoms.", "run_times": ["r²SCAN and HSE06 on the channel's crystal (8 atoms): 8 s on 16 vCPUs (Intel Xeon).", "melt, quench and vibrations of the glass with PET-MAD, 6 runs (118 atoms): 2,823 to 2,901 s each on 4 vCPUs (AMD EPYC).", "r²SCAN relaxation of the glass in the DFT code, 6 runs (118 atoms): 81 to 374 s each on 16 vCPUs (AMD EPYC, Intel Xeon).", "levels of the glass in the DFT code, once with HSE06 and twice with dielectric-dependent PBE0, 6 runs (118 atoms): 159 to 203 s each on 16 vCPUs (AMD EPYC).", "melt and quench of the insulator on the channel with PET-MAD, 10 runs (291 atoms): 828 to 2,012 s each on 16 vCPUs (AMD EPYC, Intel Xeon).", "r²SCAN relaxation of the stack in the DFT code, 10 runs (387 atoms): 128 to 334 s each on 16 vCPUs (AMD EPYC, Intel Xeon)."]}